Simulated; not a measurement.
{"formula": "CuVO3", "space_group": "R-3", "property": "barrier to an ion's migration", "of": {"ion": "Cu", "charge": 1, "mechanism": "vacancy", "path": "the easiest"}, "method": {"name": "HSE06 in a supercell, on paths from nudged elastic bands in the learned potential PET-MAD", "program": "The DFT code, with UPET 0.3.1 and ASE 3.30 for the paths", "known_error": "In our tests on 21 barriers of charged defects in insulators, nearly all of them vacancies, HSE06 missed the measured one by 0.16 eV on average and was too low in 17, where r²SCAN missed by 0.13 eV."}, "notes": ["The barrier is the least energy, above the lowest form of one isolated vacancy, at which the hops that were found join into an endless path. The energy to make the vacancy, its binding to other defects, and zero-point motion are left out.", "The supercell has 80 atoms and repeats every 9.9 Å, with the crystal's lattice held. The vacancy is made by removing Cu⁺, against a uniform background charge, so no polaron goes with it. The lattice is r²SCAN's, and HSE06's own could give another barrier. The potential has no notion of charge, so its own energies may be those of another charge.", "The potential's own values and the size corrections come from structures that the learned potential PET-MAD relaxed and DFT didn't. The potential was trained on r²SCAN, and has no notion of charge.", "Each energy has its own size correction, for the strain between the defect and its periodic copies, which the potential finds in a cell of 320 atoms.", "HSE06 samples the supercell's whole zone with a mesh of 9 k-points.", "Fixed settings of the search for hops, unless a run says otherwise: BFGS relaxes the defect's forms to 0.015 eV/Å or for 150 steps, whichever comes first. A band starts with 5 to 9 images between its ends, and has springs of 1 eV/Å² and the improved tangent. FIRE moves it to 0.3 eV/Å or for 25 steps, and then, with its top image climbing and looser limits for the others, to 0.04 eV/Å or for 80 steps. A band that passes a resting place is split there. A top image that hasn't settled is then moved on its own, by BFGS. A hop is given up if its ends relax to other places, if over 0.12 eV/Å is left on its top image, or if an atom jumps over 2.2 Å between images. In a larger cell BFGS relaxes each form and saddle to 0.01 eV/Å or for 110 steps, with a saddle kept from moving along its band. Any band still running 120 minutes into the search is stopped, and so is any relaxation at 180 minutes.", "Fixed settings of DFT's correction of a hop: it takes up to 10 quasi-Newton steps, which start from the potential's force constants and move no atom over 0.2 Å. They end once the next is predicted to change the energy by under 0.02 eV, or 0.06 after the last that is allowed, and that change is added. A saddle whose first forces reach 0.15 eV/Å (rms) is also tested by a step off it, if any step is left. HSE06 takes its own such steps after the semilocal functional's, from that one's geometry and force constants wherever it has settled the cell.", "The remaining notes are on the crystal's structure and ground state.", "r²SCAN puts Cu's and Ag's filled d levels too high, so such a compound's gap is typically 0.8 to 1.5 eV too narrow, and can close."], "caution": "Some of these results are doubtful; see the notes after them.", "values": {"barrier_eV": 0.33, "path_crosses_the_crystal": "in the ab plane", "hops_calculated_in_DFT": [{"between": "two Cu sites", "length_Å": 2.93, "saddle_above_the_lowest_form_eV": 0.33}], "neighbours_of_the_moving_ion": {"at_the_limiting_saddle": "2 O at 1.80 Å", "nearest_other_atom_there": "O at 2.34 Å", "nearest_O_there_had_they_not_moved": "1.55 Å", "nearest_O_when_it_is_on_its_lattice_site": "6 at 2.02 to 2.24 Å"}, "size_correction_in_the_barrier_eV": -0.01, "by_the_learned_potential_alone": {"barrier_eV": 0.36, "energies_along_the_limiting_hop_without_size_correction_eV": [0.0, 0.11, 0.31, 0.37, 0.29, 0.1, 0.01], "limiting_hop_bows_by_Å": 0.0}}, "structure": {"cell": {"a": 4.929, "c": 14.059}, "sites": [["Cu", "6c", 0, 0, 0.1415], ["V", "6c", 0, 0, 0.3552], ["O", "18f", 0.0078, 0.37, 0.9237]], "relaxed_in": "r²SCAN", "starting_structure": "a calculated one from the Materials Project"}, "ground_state": {"method": "r²SCAN", "program": "dft", "energy_above_hull_meV_per_atom": 0, "magnetic_order": "none"}, "notes_on_the_results": {"notes": ["For comparison, r²SCAN by the DFT code puts the limiting saddle 0.40 eV above the same form of the vacancy, with the same correction for the cell's size, where HSE06 has 0.33. The semilocal functional's forces were already small for the vacancy, which it left as the potential had relaxed it.", "On the vacancy as the potential had relaxed it, HSE06 found forces of 0.96 eV/Å (rms), and took 2 steps, which moved atoms by up to 0.06 Å. On the saddle as r²SCAN had relaxed it, HSE06 found forces of 0.96 eV/Å (rms), and took 2 steps, which moved atoms by up to 0.06 Å.", "HSE06's barrier was sought only for the easiest path. In the semilocal functional, the easiest path takes 0.40 eV, and joining hops into one network in all three directions takes 0.70 eV without a size correction, by a calculation that rests partly on structures which only the potential relaxed.", "In the supercell the potential has 0.37 eV for the saddle that limits its own easiest path, and on the same structures, with no atom moved, a second potential, PET-OMat, has 0.59 eV.", "The search follows a limited number of forms and hops, and can miss a lower path. Of 5 candidate hops, 2 were followed to a saddle."]}, "run_times": {"this_property": ["HSE06 single point (10 atoms, 98 k-points): 11 s on 16 vCPUs (AMD EPYC).", "HSE06 single point, 7 runs (79 atoms, 9 k-points, charged cell): 76 s to 1.7 min each on 32 vCPUs (AMD EPYC), summing to 10 min.", "r²SCAN single point, 2 runs: 5 s (10 atoms, 98 k-points) and 25 s (79 atoms, 9 k-points, charged cell) on 4 vCPUs (AMD EPYC).", "r²SCAN single point, 2 runs (79 atoms, 9 k-points, charged cell): 22 to 28 s each on 16 vCPUs (AMD EPYC).", "The learned potential PET-MAD, relaxations and nudged elastic bands for a vacancy's hops (79 atoms, at least 2 paths, minima and saddles relaxed again with 319 atoms): 88 s on 16 vCPUs (AMD EPYC).", "The learned potential PET-MAD, finite-difference Hessian to precondition DFT's steps, 2 runs (79 atoms): 67 to 73 s each on 4 vCPUs (AMD EPYC).", "Together these used 6.2 vCPU-hours."]}}